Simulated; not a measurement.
{"formula": "Zr5Te6", "space_group": "P-3m1", "property": "Bader charges", "method": {"name": "r²SCAN+rVV10, with Bader's analysis of the density", "program": "our DFT code", "known_error": "In our tests on over 100 crystals, our DFT code's and VASP's mean charges of an element differed by 0.01 e in the median, and by about 0.3 e at most, in perchlorates, where our DFT code's match a calculation with all the electrons."}, "notes": ["Sites are numbered by element in the order of the structure's list, and are given only where an element's atoms differ by 0.05 e or more.", "A Bader charge is not an oxidation state: in a salt it's usually smaller, and in an alloy it also counts how the atoms share the space.", "Our own script averages the atoms' charges, and gives any maximum of the density on a bond between two like atoms of a non-metal or metalloid to those atoms.", "Electrons between the atoms, as in an electride, count as an atom's unless the density has a maximum there.", "The values leave out spin–orbit coupling."], "structure": {"cell": {"a": 11.764, "c": 7.111}, "sites": [["Zr", "1a", 0, 0, 0], ["Zr", "2d", "1/3", "2/3", 0.4888], ["Zr", "6g", 0.2976, 0, 0], ["Zr", "6h", 0.3634, 0, 0.5], ["Te", "6i", 0.1068, 0.8932, 0.2898], ["Te", "6i", 0.2244, 0.7756, 0.7546], ["Te", "6i", 0.441, 0.559, 0.2083]], "relaxed_in": "r²SCAN+rVV10", "starting_structure": "a calculated one from the Materials Project"}, "values": {"mean_charges_e": {"Zr": 1.38, "Te": -1.15}, "charges_of_unlike_sites_e": {"Zr1": 1.22, "Zr2": 1.42, "Zr3": 1.4, "Zr4": 1.39, "Te1": -1.15, "Te2": -1.18, "Te3": -1.13}, "mean_basin_volumes_Å3": {"Zr": 16.5, "Te": 33.6}}, "ground_state": {"method": "r²SCAN+rVV10", "program": "our DFT code", "energy_above_hull_meV_per_atom": 21, "magnetic_order": "none"}, "run_times": {"this_property": ["Our DFT code, r²SCAN+rVV10 single point with Bader charges (33 atoms, 144 k-points): 61 s on 16 vCPUs (AMD EPYC)."]}}